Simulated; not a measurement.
{"material": "amorphous Si₄₂Ge₂₇Te₃₁", "nominal_atomic_percent": {"Ge": 27.0, "Si": 42.0, "Te": 31.0}, "how_its_cells_were_made": "A learned potential (a NEP) cooled 6 melts of about 100 atoms (starting temperature 1200 K) at 0.7 K/ps, under 0.3 GPa, and another, PET-MAD, annealed them. VASP, in r²SCAN+rVV10 without spin, then relaxed each glass's atoms and volume at 0 K. The melts were cooled under a load, which was chosen to bring six trial glasses near their measured densities. So fast a quench leaves more disorder than a real glass has, and the composition may really crystallise or unmix.", "cell": "Number 2 of 6. One cell's values scatter about the glass's.", "atoms_in_the_cell": {"Ge": 27, "Si": 42, "Te": 31}, "structure": {"method": "A learned potential's quench, last relaxed in r²SCAN+rVV10 by our DFT code.", "cubic_cell_side_angstrom": 13.891, "positions_angstrom": {"Ge": [[12.12, 8.82, 3.22], [0.84, 4.0, 10.14], [9.23, 5.67, 9.01], [9.58, 9.68, 13.69], [9.21, 0.88, 5.62], [0.01, 1.2, 6.47], [0.81, 5.8, 6.76], [4.95, 11.92, 3.41], [10.06, 2.38, 12.86], [12.83, 13.25, 2.96], [8.81, 1.07, 11.11], [8.51, 5.16, 4.65], [0.52, 10.27, 6.59], [4.88, 7.49, 10.34], [5.56, 8.36, 4.42], [2.03, 3.84, 2.13], [9.78, 8.86, 4.14], [12.5, 4.98, 6.04], [3.82, 12.94, 12.08], [5.74, 5.74, 6.91], [9.76, 4.38, 0.53], [13.29, 4.34, 12.97], [1.31, 1.48, 13.63], [3.11, 8.95, 11.79], [9.45, 7.07, 5.81], [6.49, 13.73, 2.68], [3.47, 2.46, 5.19]], "Si": [[11.65, 5.85, 0.08], [6.93, 6.6, 3.61], [6.19, 10.55, 5.0], [2.75, 12.55, 4.13], [12.55, 6.7, 2.11], [2.37, 6.48, 5.11], [3.24, 4.62, 4.03], [0.55, 7.46, 8.46], [0.79, 11.63, 3.14], [8.5, 10.93, 4.52], [8.36, 3.53, 8.22], [12.25, 4.8, 3.54], [12.71, 2.94, 9.43], [7.18, 3.99, 6.23], [0.19, 1.15, 4.08], [11.05, 6.43, 7.38], [13.6, 12.79, 7.36], [9.68, 12.46, 5.91], [10.29, 0.47, 9.26], [4.26, 7.41, 6.14], [1.49, 5.08, 0.18], [0.39, 9.56, 4.2], [9.99, 4.1, 3.04], [4.02, 10.66, 1.57], [10.07, 2.06, 7.53], [2.02, 9.23, 8.17], [8.7, 6.67, 11.28], [2.05, 4.24, 8.08], [13.73, 3.07, 2.82], [4.28, 8.71, 8.12], [4.01, 8.55, 2.58], [0.92, 7.02, 1.42], [1.76, 11.11, 1.11], [2.49, 0.89, 3.6], [2.97, 1.67, 1.44], [13.16, 2.47, 0.6], [5.84, 2.55, 4.97], [1.87, 7.95, 3.36], [12.25, 2.85, 7.13], [2.14, 2.11, 7.26], [5.19, 5.28, 2.83], [2.19, 2.58, 11.51]], "Te": [[4.95, 0.64, 0.13], [12.18, 8.6, 8.05], [4.41, 4.73, 8.94], [5.66, 10.79, 7.5], [9.96, 1.55, 3.23], [7.31, 8.74, 11.04], [12.06, 12.0, 5.24], [9.48, 12.08, 8.41], [11.89, 10.34, 1.1], [6.87, 2.2, 9.8], [4.93, 10.62, 13.1], [8.6, 7.73, 2.05], [8.57, 12.01, 2.25], [3.57, 4.47, 12.59], [7.64, 5.11, 13.01], [4.65, 6.82, 0.84], [10.87, 3.99, 10.79], [10.37, 11.51, 11.85], [10.92, 7.64, 12.22], [7.89, 12.74, 12.11], [1.21, 12.77, 13.05], [6.24, 3.04, 2.43], [0.59, 6.52, 10.79], [2.96, 0.97, 9.57], [0.91, 9.05, 13.62], [2.36, 12.42, 6.63], [7.64, 7.54, 7.68], [6.65, 0.28, 5.66], [1.66, 10.63, 10.24], [12.75, 0.48, 10.03], [11.54, 0.59, 0.11]]}}, "density": {"method": "The volume that VASP's r²SCAN+rVV10 gave after the learned potential's quench.", "known_error": "It was about 4% under the measured density in 32 chalcogenide glasses and films.", "g_per_cm3": 4.4}, "thermal_conductivity": {"method": "Calculated by the harmonic theory of Allen and Feldman, in r²SCAN+rVV10 without spin, by our plane-wave PAW DFT code. That relaxed the cell's atoms again at its volume, to 0.003 eV/Å, and found its force constants by perturbation theory, at 300 eV and Γ. They were interpolated to 4×4×4 wavevectors. The long-ranged forces of the Born charges are left out in this cell, where the filled and empty levels at that k-point, which may be a defect's, lie within 0.5 eV, and the levels there are smeared by 0.05 eV. A mode's diffusivity sums its couplings to the others by the heat flux, and we gave that sum's delta function a Gaussian's standard deviation of 0.53 meV, which is four spacings of the lower half of the modes. The modes have Bose–Einstein statistics, and the structure is frozen at every temperature. Anharmonicity, the long free paths of sound waves, any electrons' heat and a film's interfaces are left out.", "known_error": "It usually reads low, and it failed its check on changes. For about 35 chalcogenide glasses and films at room temperature, it gave a median of about 0.75 of the measured value, and 0.6 to 1.15 for eight in ten. Most bulk selenides read about 0.7, as did Ge₂Sb₂Te₅, the best-measured film, while one laboratory's films and two Te-rich glasses mostly read high. It followed the changes among bulk Ge–Ga–Se glasses, but among like tellurides it did worse than assuming none. Other temperatures are unchecked, and many such glasses soften or crystallise below 600 K.", "at_300_k_w_per_m_k": 0.187, "along_x_y_and_z_at_300_k_w_per_m_k": [0.187, 0.195, 0.178], "by_temperature_w_per_m_k": {"100 K": 0.157, "150 K": 0.173, "200 K": 0.18, "250 K": 0.184, "300 K": 0.187, "400 K": 0.189, "500 K": 0.19, "600 K": 0.191}}, "run_times": ["r²SCAN+rVV10 relaxation, perturbation theory and Allen–Feldman sums in our DFT code (100 atoms): 571 s on 16 vCPUs (AMD EPYC)."]}